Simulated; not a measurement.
{"formula": "Sc3Au2Ga", "space_group": "P4/mmm", "property": "optical response and colour of a metal", "method": {"name": "r²SCAN", "program": "dft", "known_error": "In our tests on 21 metals, its reflectance near 633 nm missed the measured one by 4 percentage points in the median, but by 19 to 28 in copper, TiN and AuAl₂, and in an earlier test by 38 in VN."}, "notes": ["The spectrum is that of independent particles, without local fields or spin–orbit coupling. The free electrons' damping isn't calculated, but taken as 0.1 eV. The transitions between bands are smeared by 0.1 eV, and their lifetimes, which would smooth peaks and dips, are left out.", "A reflectance is a flat surface's at normal incidence, and the colour is that of its mirror reflection in daylight. They and ε are means over polarisations. The film is free-standing and has that mean ε, and the sunlight is AM1.5G. The sphere is far smaller than the wavelength, and a value for a range is a mean over photon energy.", "r²SCAN puts the filled d bands of Au too high, so any transitions from them begin too low, in a true metal by some tenths of an eV.", "The lowest plasmon is taken as the first energy at which ε₁ rises through zero with an ε₂ under 2, or under 5 if that zero is sharp. The strongest peak of energy loss can lie far higher. Over 8 eV ε₁ often grazes zero, so the plasmon can be many eV wide, and another zero could have counted. Its energy hasn't been tested against measurement."], "structure": {"cell": {"a": 3.367, "c": 10.145}, "sites": [["Sc", "1a", 0, 0, 0], ["Sc", "2g", 0, 0, 0.3355], ["Au", "2h", 0.5, 0.5, 0.1742], ["Ga", "1d", 0.5, 0.5, 0.5]], "relaxed_in": "r²SCAN", "starting_structure": "a calculated one from the Open Quantum Materials Database"}, "values": {"unscreened_plasma_energy_of_free_electrons_eV": 4.21, "least_unscreened_plasma_energy_over_polarisations_eV": 3.53, "polarisation_of_plasmon_and_onset": "across c", "lowest_plasmon_eV": 12.57, "interband_onset_eV": null, "reflectance_percent": {"450 nm": 42, "550 nm": 47, "633 nm": 53, "650 nm": 53}, "permittivity_at_633_nm": {"ε1": -2.8, "ε2": 15}, "interband_ε2": {"0.5 eV": 55, "0.75 eV": 42, "1 eV": 27, "1.25 eV": 22, "1.5 eV": 18, "2 eV": 14, "3 eV": 9.7, "5 eV": 8.7}, "plasmonic_quality_−ε1/ε2_at_633_nm": 0.19, "colour_CIELAB": {"L*": 75, "a*": 2, "b*": 6, "C*": 6}, "sunlight_absorbed_by_an_opaque_piece_percent": 44, "daylight_through_a_10_nm_film_percent": 34, "width_of_hyperbolic_range_eV": 0.0, "absorption_of_a_small_sphere_in_water_um2_per_um3": {"400 to 700 nm": 21, "700 to 1350 nm": 7.0}, "mean_interband_ε2_from_800_to_2500_nm": 31}, "ground_state": {"method": "r²SCAN", "program": "dft", "energy_above_hull_meV_per_atom": 10, "magnetic_order": "none"}, "notes_on_the_results": {"notes": ["The free electrons' plasma energy is 4.21 eV (4.5 across c and 3.5 along c). The plasmon is given for light polarised across c, where the crystal conducts best. That polarisation's ε₁ first rises through zero at 2.84 eV, but with an ε₂ of 9.5 that is too damped to count as a plasmon. The lowest zero that is sharp, or has little loss, is the plasmon at 12.57 eV.", "Up to 8 eV, the mean ε₂ of the transitions between bands has a local peak of 12 at 5.7 eV. For light polarised across c, the ε₂ of the transitions between bands is already over 1 at 0.3 eV, the lowest energy that is looked at, so no onset is given. A clear window, in which it stays under 1 just above the plasmon, is looked for only where the plasmon lies under 5 eV.", "At 633 nm, depending on the polarisation, it reflects 55% across c and 49% along c, a contrast of 6 points.", "The absorption of a small sphere of it in water has no strong, clear peak between 0.5 and 5 eV, but rises to 48 μm² per μm³ by 5 eV. The sphere's plasmon needs ε₁ near −3.5 and a small ε₂.", "From 2.12 eV to 2.84 eV, ε₁ is negative for one polarisation and positive for another, and that is the widest of several such stretches. But to count as hyperbolic it has to be larger in size than ε₂ in both, and no such range is 0.05 eV wide. Within that stretch it comes nearest at 2.40 eV, where ε is −1.1 + 12i across c and 1.1 + 11i along c."]}, "run_times": {"this_property": ["r²SCAN single point with independent-particle optics (6 atoms, 486 k-points, 93 bands, k·p interpolation between the k-points): 51 s on 4 vCPUs (AMD EPYC)."]}}